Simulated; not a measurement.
{"formula": "La2OS2", "space_group": "Pnma", "property": "effective masses", "method": {"name": "r²SCAN without spin–orbit coupling or phonons, as the bare bands' conductivity masses, averaged over each edge's carriers at 300 K", "program": "The DFT code and BoltzTraP2 26.3.1", "known_error": "In our tests against HSE06 with spin–orbit coupling, r²SCAN's mean masses were 8% off for the electrons of 12 semiconductors and 13% off for the holes of nine, which were mostly too light."}, "notes": ["A carrier's mass is the harmonic mean over directions.", "The distance to the next band is the least at one k-point, among the states within 0.1 eV of the edge.", "The remaining notes are on the crystal's structure and ground state.", "The gap in r²SCAN is typically 20 to 30% too narrow, by our tests."], "caution": "The crystal's structure or ground state is in some doubt; see the notes after the results.", "values": {"electron_mass_mₑ": 0.78, "electron_masses_by_direction_mₑ": {"along b": 0.55, "along c": 0.75, "along a": 1.5}, "electron_density_of_states_mass_mₑ": 0.81, "effective_density_of_conduction_states_at_300_K_per_cm3": 1.8e+19, "conduction_bottom_at": "Γ", "distance_to_the_next_conduction_band_eV": 0.01, "hole_mass_mₑ": 1.3, "hole_masses_by_direction_mₑ": {"along c": 0.78, "along a": 1.3, "along b": 3.0}, "hole_density_of_states_mass_mₑ": 1.4, "effective_density_of_valence_states_at_300_K_per_cm3": 4.1e+19, "valence_top_at": "Γ", "distance_to_the_next_valence_band_eV": 0.01}, "structure": {"cell": {"a": 15.997, "b": 4.084, "c": 7.143}, "sites": [["La", "4c", 0.039, 0.25, 0.2082], ["La", "4c", 0.1727, 0.25, 0.7582], ["O", "4c", 0.0329, 0.25, 0.8665], ["S", "4c", 0.3261, 0.25, 0.5415], ["S", "4c", 0.3936, 0.25, 0.0137]], "relaxed_in": "r²SCAN", "starting_structure": "a calculated one from the Materials Project"}, "ground_state": {"method": "r²SCAN", "program": "dft", "energy_above_hull_meV_per_atom": 8, "magnetic_order": "none"}, "notes_on_the_results": {"notes": ["The remaining notes are on the crystal's structure and ground state.", "The crystal lies 8 meV per atom above another structure of this formula, one from the Materials Project in space group P2_1/c."]}, "run_times": {"this_property": ["r²SCAN single point with band energies, 6 runs (20 atoms, 24 k-points): from 13 s (bands at 32 k-points) to 53 s (bands at 320 k-points) on 16 vCPUs (AMD EPYC), summing to 2.9 min.", "BoltzTraP2, band interpolation and Boltzmann transport (20 atoms, 10 bands, 341 irreducible k-points): 8 s on 4 vCPUs (Intel Xeon).", "Together these used 47 vCPU-minutes."]}}